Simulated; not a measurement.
{"formula": "Ti2MnRu", "space_group": "P4/mmm", "property": "relaxed structure and formation energy", "method": {"name": "r²SCAN", "program": "dft", "known_error": "On magnetic metals in our tests, it missed measured formation enthalpies by 0.08 eV per atom and volumes by 2% on average. Its competing phases and elements may have used any of our builds. Put on one zero, their energies agreed within 0.13 meV per atom in nine of ten, but about one magnetic run in fifty ended in another state."}, "notes": ["A learned potential took the relaxation's first steps, and DFT finished it. No distortion of lower symmetry was looked for, except any that an order of spins or orbitals brings, so the crystal may be unstable against one.", "The hull is built from a list of measured and predicted phases of these elements, in the same method. Most of those were relaxed by a learned potential and then loosely by DFT, which in a few left the potential's cell as it was.", "In our tests the cohesive energies of 22 transition metals missed by 0.4 eV per atom on average, and a compound carries its elements' errors in proportion.", "The states at the Fermi level are averaged over about 0.1 eV.", "The formation energy is relative to ω-Ti (lower in r²SCAN than its usual form), antiferromagnetic δ-Mn (lower in r²SCAN than its usual form) and hcp Ru.", "r²SCAN can give a metal moments that are too large, or that the real one lacks, and can choose the wrong order."], "values": {"formation_energy_eV_per_atom": -0.473, "energy_above_hull_meV_per_atom": 15, "cohesive_energy_eV_per_atom": 5.2, "band_gap_eV": 0.0, "states_at_fermi_level_per_eV_per_atom": 0.59, "unenhanced_sommerfeld_coefficient_mJ_per_K2_per_mol_of_atoms": 1.4, "density_g_per_cm3": 7.46, "volume_Å3_per_atom": 14.01, "magnetic_order": "ferromagnetic", "kind_of_order_is_decided_in_this_method": true, "net_moment_μB_per_formula_unit": 0.67, "dimensions_of_bonding": 3, "is_polar": false, "nearest_neighbours_Å": {"Ti–Mn": 2.63, "Ti–Ru": 2.63}, "neighbours": {"Ti": "4 Mn at 2.63 Å, 4 Ru at 2.63 Å and 6 Ti (2 at 3.03 and 4 at 3.04 Å)", "Mn": "8 Ti at 2.63 Å, 2 Mn at 3.03 Å and 4 Ru at 3.04 Å", "Ru": "8 Ti at 2.63 Å, 2 Ru at 3.03 Å and 4 Mn at 3.04 Å"}, "lowest_mixture_of_other_formulas": [{"formula": "Ti3Mn2Ru", "space_group": "P4/mmm", "share_of_atoms": 0.667, "formation_energy_eV_per_atom": -0.368, "structure_is_from": "Alexandria"}, {"formula": "Ti6MnRu5", "space_group": "Immm", "share_of_atoms": 0.333, "formation_energy_eV_per_atom": -0.727, "structure_is_from": "Alexandria"}], "energy_above_that_mixture_meV_per_atom": 15}, "structure": {"cell": {"a": 4.301, "c": 3.03}, "sites": [["Ti", "2e", 0, 0.5, 0.5], ["Mn", "1a", 0, 0, 0], ["Ru", "1c", 0.5, 0.5, 0]], "relaxed_in": "r²SCAN", "before_relaxation": {"source": "a calculated one from the Alexandria database", "space_group": "P4/mmm", "cell": {"a": 4.294, "c": 3.036}, "sites": [["Ti", "2e", 0, 0.5, 0.5], ["Mn", "1a", 0, 0, 0], ["Ru", "1c", 0.5, 0.5, 0]]}}, "notes_on_the_results": {"notes": ["Another structure of this formula, one from OQMD in space group P4/mmm too but with its atoms arranged differently, lies 12 meV per atom below the crystal. That structure has a formation energy of −0.485 eV per atom and 14.1 Å³ per atom, and is listed with 4 atoms in its primitive cell. On its own mesh of k-points, that structure's gap is zero in r²SCAN."]}, "run_times": {"relaxation_and_ground_state": ["The learned potential PET-OMat, first guess at the structure, which DFT may not use (4 atoms): 8 s on 4 vCPUs (AMD EPYC).", "r²SCAN single point, 5 runs (spin-polarised): from 9 s (4 atoms, 160 k-points) to 36 s (8 atoms, 256 k-points, light settings) on 4 vCPUs (Intel Xeon), summing to 89 s.", "r²SCAN relaxation, 2 runs (4 atoms, spin-polarised): 18 s (648 k-points, 6 steps) and 22 s (588 k-points, 8 steps) on 4 vCPUs (Intel Xeon).", "r²SCAN relaxation, 5 runs (spin-polarised): from 15 s (8 atoms, 324 k-points, 5 steps) to 85 s (16 atoms, 396 k-points, 4 steps) on 16 vCPUs (Intel Xeon), summing to 3.3 min.", "r²SCAN single point, 13 runs (light settings): from 6 s (4 atoms, 512 k-points) to 58 s (16 atoms, 128 k-points, spin-polarised) on 4 vCPUs (Intel Xeon), summing to 4.5 min.", "r²SCAN single point, 2 runs (spin-polarised): 7 s (8 atoms, 792 k-points) and 52 s (16 atoms, 396 k-points) on 16 vCPUs.", "r²SCAN relaxation (8 atoms, 792 k-points, spin-polarised, 4 steps): 91 s on 16 vCPUs (Intel Xeon).", "r²SCAN single point with band energies (4 atoms, 3,630 k-points, bands at 344 k-points, spin-polarised): 14 s on 16 vCPUs (Intel Xeon).", "Together these used 2.1 vCPU-hours."]}}